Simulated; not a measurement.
{"formula": "K2ThSnTe4", "space_group": "P2/m", "property": "orbital make-up of the electronic states", "method": {"name": "r²SCAN+rVV10, with Löwdin's projections of the states", "program": "our DFT code", "known_error": "In our tests on 61 crystals, our DFT code and VASP agreed within 0.05 eV on a centre and 1 point on a share nine times in ten, but another choice of orbitals often changes a share by 10 to 60% of itself, and typically moves a centre by 0.1 eV, or by 0.3 for an early metal's d and 0.7 for a metal's p."}, "notes": ["Our DFT code projects the states on free atoms' orbitals, made orthogonal by Löwdin's method, and our own script averages over energy, so counts and shares are approximate.", "A shell's centre is the mean energy of the middle 80% of its filled states, over all its element's atoms, and its marks are the means around their 10% and 90% points. Its count includes its share of the bonds, so a formally empty shell has one too.", "Energies are from the valence-band top, and states are counted down to −12 eV, or −17 for K 3p, Th 6d, Sn 5s, Sn 5p, Te 5s and Te 5p. A shell may have gaps between its marks, so its centre is a mean and needn't be a level. Weight in a distant band can pull a mark far out, and the centre too.", "The shares of the highest filled and the lowest empty state are means over any states that are degenerate with them. Those within 0.3 eV can differ, since a flatter band nearby can outweigh that state.", "In reality the 5f states of Th are much changed by spin–orbit coupling and by correlation, which are left out, so their figures are only a rough guide.", "The rest of the states lies in shells that aren't named, such as most elements' outer s, or in no orbital, as between the atoms. Most metals' empty p shells aren't projected on, so their neighbours' counts and shares take in part of that weight.", "The d shell of Th is wide enough to take in part of the neighbours' states, so its weight in the filled states can be too high.", "The f shell of Th is empty in the free atom, so its count is mixed in from other states, and its weight in the filled states depends much on the projection.", "r²SCAN puts the empty f levels of Th too low, so their share of the lowest empty states can be too high.", "These states are calculated without spin–orbit coupling, which would split Sn 5p, Te 5p, Th 5f and Th 6d.", "The remaining notes are on the crystal's structure and ground state.", "Without spin–orbit coupling, a narrow gap in r²SCAN+rVV10 of a compound of Sb, Te, Hg or Tl can be too wide as well as too narrow."], "values": {"filled_shells": {"K 3p": {"electrons_per_atom": 6.0, "centre_eV": -14.15, "lower_mark_eV": -14.3, "upper_mark_eV": -14.0}, "Th 6d": {"electrons_per_atom": 2.4, "centre_eV": null, "lower_mark_eV": null, "upper_mark_eV": -1.0}, "Th 5f": {"electrons_per_atom": 0.6, "centre_eV": -1.43, "lower_mark_eV": -3.8, "upper_mark_eV": -0.6}, "Sn 5s": {"electrons_per_atom": 1.9, "centre_eV": -5.47, "lower_mark_eV": -8.5, "upper_mark_eV": -0.4}, "Sn 5p": {"electrons_per_atom": 1.8, "centre_eV": null, "lower_mark_eV": null, "upper_mark_eV": -1.7}, "Te 5s": {"electrons_per_atom": 1.7, "centre_eV": -10.52, "lower_mark_eV": -11.0, "upper_mark_eV": -9.2}, "Te 5p": {"electrons_per_atom": 4.7, "centre_eV": -2.01, "lower_mark_eV": -3.4, "upper_mark_eV": -0.9}}, "shares_within_0.3_eV_of_the_valence_band_top_percent": {"Te 5p": 62, "Sn 5s": 21, "Th 6d": 9, "Th 5f": 5, "Sn 5p": 1, "the rest": 3}, "shares_within_0.3_eV_of_the_conduction_band_bottom_percent": {"Th 6d": 72, "Te 5p": 7, "Th 5f": 6, "Te 5s": 1, "the rest": 13}, "shares_of_the_highest_filled_state_percent": {"Te 5p": 66, "Sn 5s": 24, "Th 5f": 7, "Te 5s": 1, "the rest": 3}, "shares_of_the_lowest_empty_state_percent": {"Th 6d": 77, "Te 5p": 6, "the rest": 17}}, "structure": {"cell": {"a": 8.037, "b": 4.601, "c": 8.405, "beta": 107.85}, "sites": [["K", "1a", 0, 0, 0], ["K", "1e", 0.5, 0.5, 0], ["Th", "1f", 0, 0.5, 0.5], ["Sn", "1g", 0.5, 0, 0.5], ["Te", "2m", 0.2347, 0, 0.7147], ["Te", "2n", 0.2542, 0.5, 0.2864]], "relaxed_in": "r²SCAN+rVV10", "starting_structure": "a calculated one from the Alexandria database"}, "ground_state": {"method": "r²SCAN+rVV10", "program": "our DFT code", "energy_above_hull_meV_per_atom": 12, "magnetic_order": "none"}, "notes_on_the_results": {"notes": ["Part of Th 6d lies far down, among the s bands, which pull its lower mark down to −9.5 eV, and can pull its centre too, which comes out at −3.02 eV, so neither is given as a value.", "Part of Sn 5p lies far down, among the s bands, which pull its lower mark down to −9.8 eV, and can pull its centre too, which comes out at −3.41 eV, so neither is given as a value.", "The highest energy at which K 3p holds most of the states is −13.97 eV, and the next band begins 2.55 eV above that."]}, "run_times": {"this_property": ["Our DFT code, r²SCAN+rVV10 single point with density of states (8 atoms, 72 k-points, 672-point k-mesh for the density of states): 57 s on 16 vCPUs (Intel Xeon)."]}}